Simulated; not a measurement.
{"formula": "AcPtBr", "space_group": "P-3m1", "property": "refractive index and optical absorption", "method": {"name": "r²SCAN+rVV10 by independent particles, moved to HSE06's gap, without excitons, local fields, phonons or spin–orbit coupling", "program": "dft", "known_error": "In our tests on 54 crystals with direct gaps over 1.2 eV, it missed the refractive index measured below the gap by 3% on average, while Abbe numbers were about a quarter too high, and absorption near the edge was often only half the measured."}, "notes": ["Local fields would lower the index and the absorption most for light polarised perpendicular to its layers. In our tests on four layered semiconductors, that index less the one within the layers was 0.2 to 0.6 too high, so a large birefringence may be half the real one, and a small one many times too small or of the wrong sign. If p, d or f levels of Pt form a band edge, spin–orbit coupling mixes them, which can shrink the spread between polarisations.", "The onsets share the error of HSE06's gap. In our tests on nine compounds of Pd, Pt or Ir without moments, none an oxide, fluoride or chloride, HSE06 missed the measured gap by 0.3 eV on average, either way.", "Coordinates of k are in the reciprocal axes of the conventional cell.", "The remaining notes are on the crystal's structure and ground state.", "In our tests on compounds of Rh, Ir, Pd, Pt or Au with oxygen or a halogen, the gap in r²SCAN+rVV10 was typically 30 to 50% narrower than HSE06's, which may itself be too wide."], "caution": "Some of these results are doubtful; see the notes after them.", "structure": {"cell": {"a": 4.484, "c": 10.852}, "sites": [["Pt", "2d", "1/3", "2/3", 0.0358], ["Ac", "2c", 0, 0, 0.1867], ["Br", "2d", "1/3", "2/3", 0.6361]], "relaxed_in": "r²SCAN+rVV10", "starting_structure": "a calculated one from the Alexandria database"}, "values": {"refractive_index_at_long_wavelengths": 3.5, "electronic_permittivity": 12.3, "refractive_index_at_589_nm": 3.47, "refractive_index_at_589_nm_by_polarisation": {"across c": 3.84, "along c": 2.57}, "birefringence_at_long_wavelengths": 1.204, "birefringence_at_589_nm": 1.282, "abbe_number": null, "onset_of_direct_absorption_at_1_per_μm_eV": 1.37, "onset_above_band_gap_eV": 0.26, "onset_of_direct_absorption_at_10_per_μm_eV": 1.38, "direct_absorption_at_589_nm_per_μm": 20, "efficiency_of_an_ideal_solar_cell_0.5_μm_thick_by_direct_absorption_percent": 25.3}, "ground_state": {"method": "r²SCAN+rVV10", "program": "dft", "energy_above_hull_meV_per_atom": 54, "magnetic_order": "none"}, "notes_on_the_results": {"notes": ["Every transition is moved up by 0.10 eV, which makes the least direct gap 1.37 eV, as in HSE06. The band gap in HSE06 is 1.10 eV, and without phonons nothing is absorbed between the two.", "The transition across r²SCAN+rVV10's least direct gap, at a point near k = (0, 0.33, 0.35), is allowed: its Kane energy 2|p|²/m is 1.38 eV, as a mean over polarisations (2.1 across c and 0.02 along c).", "Some polarisation reaches 1 per μm at 1.37 eV, and at 1.66 eV all of them do, a spread of 0.29 eV. By axis, it is first reached at 1.37 eV across c and 1.66 eV along c.", "Up to 8 eV, the mean ε₂, smoothed by 0.1 eV, has 5 peaks, of which the lowest in energy and the most prominent are 20 at 1.5 eV, 13 at 2.5 eV, 7.2 at 3.7 eV and 5.6 at 6.5 eV.", "Light of 589 nm lies above the direct gap, so the index there is the real part of a complex one, which we haven't tested and which can change fast with the wavelength. The mean index doesn't rise from 656 nm to 486, where it is 3.00 and 2.25, so it has no Abbe number.", "Sunlight (AM1.5G) offers 44.1 mA/cm² above the band gap of 1.10 eV, of which a film 500 nm thick on a mirror, with no reflection at its front, absorbs 34.1 by direct transitions. With only the radiative loss of a perfect absorber with that gap, a film's efficiency would be 25.3%.", "Spin–orbit coupling, which is left out, narrows the least direct gap by 0.05 eV, and may move the onsets by as much.", "The remaining notes are on the crystal's structure and ground state.", "The crystal's relaxation began in space group C2/m with 6 atoms in the primitive cell, and ended within 0.03 Å of the higher symmetry of space group P-3m1."]}, "run_times": {"this_property": ["HSE06 single point with band energies (6 atoms, 72 k-points, bands at 7 k-points): 18 s on 16 vCPUs (AMD EPYC).", "r²SCAN+rVV10 single point with independent-particle optics, 2 runs (6 atoms, 96 k-points): 37 s (1 k-point for the optics, 45 empty bands) and 10 min (68 empty bands, k·p interpolation between the k-points) on 4 vCPUs (Intel Xeon).", "Together these used 47 vCPU-minutes."]}}